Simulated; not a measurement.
{"formula": "Ni13Ir3", "space_group": "Amm2", "property": "relaxed structure and formation energy", "method": {"name": "r²SCAN", "program": "dft", "known_error": "On magnetic metals in our tests, it missed measured formation enthalpies by 0.08 eV per atom and volumes by 2% on average. Its competing phases and elements may have used any of our builds. Put on one zero, their energies agreed within 0.13 meV per atom in nine of ten, but about one magnetic run in fifty ended in another state."}, "notes": ["A learned potential took the relaxation's first steps, and DFT finished it. No distortion of lower symmetry was looked for, except any that an order of spins or orbitals brings, so the crystal may be unstable against one.", "The values with spin–orbit coupling rest on a further run, with no atom moved and the spins started along c. All the others leave it out.", "The hull is built from a list of measured and predicted phases of these elements, in the same method. Most of those were relaxed by a learned potential and then loosely by DFT, which in a few left the potential's cell as it was.", "In our tests the cohesive energies of 22 transition metals missed by 0.4 eV per atom on average, and a compound carries its elements' errors in proportion.", "The states at the Fermi level are averaged over about 0.1 eV.", "A label such as Ni1 counts that element's sites, in the structure's order.", "The formation energy is relative to ferromagnetic fcc Ni and fcc Ir.", "Our list of phases has no other structure of this formula, so none was compared.", "The magnetic orders were compared without spin–orbit coupling, which is strong on Ir, and can change which is lowest.", "r²SCAN can give a metal moments that are too large, or that the real one lacks, and can choose the wrong order."], "structure": {"cell": {"a": 7.144, "b": 7.141, "c": 7.142}, "sites": [["Ni", "2a", 0, 0, 0], ["Ni", "2a", 0, 0, 0.4886], ["Ni", "2b", 0.5, 0, 0.4917], ["Ni", "4c", 0.2473, 0, 0.2485], ["Ni", "4d", 0, 0.2452, 0.2451], ["Ni", "4e", 0.5, 0.246, 0.2456], ["Ni", "8f", 0.2463, 0.2487, 0.495], ["Ir", "2b", 0.5, 0, 0.9997], ["Ir", "4c", 0.2456, 0, 0.7422]], "relaxed_in": "r²SCAN", "before_relaxation": {"source": "a calculated one from the Alexandria database", "space_group": "Amm2", "cell": {"a": 7.153, "b": 7.222, "c": 7.239}, "sites": [["Ni", "2a", 0, 0, 0], ["Ni", "2a", 0, 0, 0.4905], ["Ni", "2b", 0.5, 0, 0.4927], ["Ni", "4c", 0.2478, 0, 0.2474], ["Ni", "4d", 0, 0.2464, 0.2451], ["Ni", "4e", 0.5, 0.2462, 0.2445], ["Ni", "8f", 0.2475, 0.2483, 0.4955], ["Ir", "2b", 0.5, 0, 0.9982], ["Ir", "4c", 0.2456, 0, 0.7434]]}}, "values": {"formation_energy_eV_per_atom": 0.019, "energy_above_hull_meV_per_atom": 27, "cohesive_energy_eV_per_atom": 5.1, "band_gap_eV": 0.0, "states_at_fermi_level_per_eV_per_atom": 1.18, "unenhanced_sommerfeld_coefficient_mJ_per_K2_per_mol_of_atoms": 2.78, "density_g_per_cm3": 12.21, "volume_Å3_per_atom": 11.39, "magnetic_order": "ferromagnetic", "kind_of_order_is_decided_in_this_method": true, "net_moment_μB_per_formula_unit": 12.1, "formation_energy_with_spin_orbit_eV_per_atom": 0.012, "band_gap_with_spin_orbit_eV": 0.0, "states_at_fermi_level_with_spin_orbit_per_eV_per_atom": 1.21, "dimensions_of_bonding": 3, "is_polar": true, "nearest_neighbours_Å": {"Ni–Ni": 2.46, "Ni–Ir": 2.48}, "neighbours": {"Ni1, Ni2, Ni3 and Ni5": "10 Ni at 2.46 to 2.58 Å and 2 Ir at 2.52 to 2.55 Å [cuboctahedron]", "Ni4": "11 Ni at 2.46 to 2.55 Å and 1 Ir at 2.53 Å [cuboctahedron]", "Ni6": "4 Ir (1 at 2.48 and 3 at 2.57 Å) and 8 Ni at 2.48 to 2.57 Å [cuboctahedron]", "Ni7": "9 Ni at 2.50 to 2.55 Å and 3 Ir (1 at 2.50 and 2 at 2.55 Å) [cuboctahedron]", "Ir1": "10 Ni at 2.48 to 2.57 Å and 2 Ir at 2.59 Å [cuboctahedron]", "Ir2": "11 Ni at 2.50 to 2.57 Å and 1 Ir at 2.59 Å [cuboctahedron]"}, "lowest_mixture_of_other_formulas": [{"formula": "Ni", "share_of_atoms": 0.625}, {"formula": "NiIr", "space_group": "I4_1/amd", "share_of_atoms": 0.375, "formation_energy_eV_per_atom": -0.021, "structure_is_from": "Alexandria"}], "energy_above_that_mixture_meV_per_atom": 27}, "notes_on_the_results": {"notes": ["The relaxed crystal is itself among the listed phases, one from Alexandria."]}, "run_times": {"relaxation_and_ground_state": ["The learned potential PET-OMat, first guess at the structure, which DFT may not use (16 atoms): 9 s on 4 vCPUs (AMD EPYC).", "r²SCAN single point, 2 runs (16 atoms): 36 s (256 k-points, light settings) and 38 s (72 k-points, spin-polarised) on 4 vCPUs (AMD EPYC).", "r²SCAN single point, 14 runs (16 atoms): from 20 s (256 k-points, spin-polarised, light settings) to 55 s (500 k-points, spin-polarised) on 16 vCPUs (AMD EPYC), summing to 6.8 min.", "r²SCAN relaxation, 2 runs (16 atoms, 216 k-points): 22 s (6 steps) and 46 s (spin-polarised, 5 steps) on 16 vCPUs (AMD EPYC).", "r²SCAN single point with band energies (16 atoms, 500 k-points, bands at 222 k-points, spin-polarised): 1.8 min on 16 vCPUs (AMD EPYC).", "r²SCAN single point with density of states (16 atoms, 108 k-points, 864-point k-mesh for the density of states, spin-polarised): 50 s on 16 vCPUs (AMD EPYC).", "r²SCAN+SOC single point with density of states (16 atoms, 108 k-points, 864-point k-mesh for the density of states): 2.5 min on 16 vCPUs (AMD EPYC).", "Together these used 3.6 vCPU-hours."]}}